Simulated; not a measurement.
{"formula": "C12H10Ho2O16", "space_group": "P-1", "property": "orbital make-up of the electronic states", "method": {"name": "r²SCAN+rVV10, with Löwdin's projections of the states", "program": "our DFT code", "known_error": "In our tests on 61 crystals, our DFT code and VASP agreed within 0.05 eV on a centre and 1 point on a share nine times in ten, but another choice of orbitals often changes a share by 10 to 60% of itself, and typically moves a centre by 0.1 eV, or by 0.3 for an early metal's d and 0.7 for a metal's p."}, "notes": ["Our DFT code projects the states on free atoms' orbitals, made orthogonal by Löwdin's method, and our own script averages over energy, so counts and shares are approximate.", "A shell's centre is the mean energy of the middle 80% of its filled states, over all its element's atoms, and its marks are the means around their 10% and 90% points. Its count includes its share of the bonds, so a formally empty shell has one too.", "Energies are from the valence-band top, and states are counted down to −12 eV. A shell may have gaps between its marks, so its centre is a mean and needn't be a level. Weight in a distant band can pull a mark far out, and the centre too.", "The shares of the highest filled and the lowest empty state are means over any states that are degenerate with them. Those within 0.3 eV can differ, since a flatter band nearby can outweigh that state.", "The rest of the states lies in shells that aren't named, such as most elements' outer s, or in no orbital, as between the atoms. Most metals' empty p shells aren't projected on, so their neighbours' counts and shares take in part of that weight.", "The d shell of Ho is wide enough to take in part of the neighbours' states, so its weight in the filled states can be too high.", "The remaining notes are on the crystal's structure and ground state.", "Ho is calculated as trivalent, with its 4f electrons held in the core, so their moment and levels are left out. Its PAW file is pslibrary's, regenerated with an added f projector that was set by agreement with VASP.", "The gap in r²SCAN+rVV10 is usually too narrow, but the 4f levels that are left out, above all Pr's and Tb's, can really lie inside a wide gap, and make the real one narrower still."], "caution": "Some of these results are doubtful; see the notes after them.", "structure": {"cell": {"a": 6.009, "b": 8.525, "c": 8.834, "alpha": 110.58, "beta": 111.28, "gamma": 90.95}, "sites": [["Ho", "2i", 0.193, 0.148, 0.3145], ["H", "2i", -0.0153, 0.8385, 0.3999], ["H", "2i", 0.173, 0.7753, 0.5362], ["H", "2i", 0.2834, 0.8647, 0.9704], ["H", "2i", 0.2483, 0.5192, 0.1713], ["H", "2i", 0.3116, 0.7771, 0.7879], ["C", "2i", 0.1805, 0.2054, 0.9366], ["C", "2i", 0.3516, 0.3553, 0.9701], ["C", "2i", 0.3619, 0.5112, 0.0981], ["C", "2i", 0.3876, 0.5358, 0.5102], ["C", "2i", 0.4921, 0.3432, 0.8712], ["C", "2i", 0.4935, 0.8225, 0.2604], ["O", "2i", 0.0225, 0.8223, 0.5105], ["O", "2i", 0.0407, 0.1197, 0.7788], ["O", "2i", 0.1803, 0.1727, 0.0638], ["O", "2i", 0.1981, 0.818, 0.8421], ["O", "2i", 0.191, 0.4382, 0.4283], ["O", "2i", 0.4144, 0.9367, 0.204], ["O", "2i", 0.4532, 0.1667, 0.5855], ["O", "2i", 0.4253, 0.6913, 0.6089]], "relaxed_in": "r²SCAN+rVV10", "starting_structure": "a measured one from the Crystallography Open Database"}, "values": {"filled_shells": {"Ho 5d": {"electrons_per_atom": 1.2, "centre_eV": -4.23, "lower_mark_eV": -7.6, "upper_mark_eV": -1.3}, "H 1s": {"electrons_per_atom": 0.4, "centre_eV": -6.53, "lower_mark_eV": -8.8, "upper_mark_eV": -3.6}, "C 2p": {"electrons_per_atom": 2.3, "centre_eV": -5.24, "lower_mark_eV": -10.1, "upper_mark_eV": -0.9}, "O 2p": {"electrons_per_atom": 4.8, "centre_eV": -3.35, "lower_mark_eV": -7.3, "upper_mark_eV": -0.8}}, "shares_within_0.3_eV_of_the_valence_band_top_percent": {"O 2p": 65, "C 2p": 30, "Ho 5d": 1, "the rest": 4}, "shares_within_0.3_eV_of_the_conduction_band_bottom_percent": {"C 2p": 63, "O 2p": 30, "Ho 5d": 2, "H 1s": 1, "the rest": 4}, "shares_of_the_highest_filled_state_percent": {"O 2p": 73, "C 2p": 20, "Ho 5d": 1, "the rest": 6}, "shares_of_the_lowest_empty_state_percent": {"C 2p": 65, "O 2p": 27, "Ho 5d": 3, "H 1s": 1, "the rest": 4}}, "ground_state": {"method": "r²SCAN+rVV10", "program": "our DFT code", "energy_above_hull_meV_per_atom": 83, "magnetic_order_without_4f_moments": "none"}, "notes_on_the_results": {"notes": ["What a shell has below the lowest energy that is counted, as in the 2s bands of N, O and F, is left out, so its count can be short. That limit may run through a band here, so the marks and centres of C 2p may depend on it."]}, "run_times": {"this_property": ["Our DFT code, r²SCAN+rVV10 single point with density of states (40 atoms, 80 k-points, 560-point k-mesh for the density of states): 2.1 min on 16 vCPUs (AMD EPYC)."]}}